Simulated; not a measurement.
{"formula": "YRh2Al3", "space_group": "P6/mmm", "property": "orbital make-up of the electronic states", "method": {"name": "r²SCAN, with Löwdin's projections of the states", "program": "our DFT code", "known_error": "In our tests on 61 crystals, our DFT code and VASP agreed within 0.05 eV on a centre and 1 point on a share nine times in ten, but another choice of orbitals often changes a share by 10 to 60% of itself, and typically moves a centre by 0.1 eV, or by 0.3 for an early metal's d and 0.7 for a metal's p."}, "notes": ["Our DFT code projects the states on free atoms' orbitals, made orthogonal by Löwdin's method, and our own script averages over energy, so counts and shares are approximate.", "A shell's centre is the mean energy of the middle 80% of its filled states, over all its element's atoms, and its marks are the means around their 10% and 90% points. Its count includes its share of the bonds, so a formally empty shell has one too.", "Energies are from the Fermi level, and states are counted down to −12 eV, or −17 for Y 4d and Al 3p. A shell may have gaps between its marks, so its centre is a mean and needn't be a level. Weight in a distant band can pull a mark far out, and the centre too.", "Densities of states are of both spins, and are converged to about 5%, except beside narrow peaks and in dips. Those at the Fermi level are averaged over about 0.1 eV, so beside a steep edge they take in its tail.", "The rest of the states lies in shells that aren't named, such as most elements' outer s, or in no orbital, as between the atoms. Most metals' empty p shells aren't projected on, so their neighbours' counts and shares take in part of that weight.", "The d shell of Y is wide enough to take in part of the neighbours' states, so its weight in the filled states and at the Fermi level can be too high."], "structure": {"cell": {"a": 5.378, "c": 4.066}, "sites": [["Y", "1a", 0, 0, 0], ["Rh", "2c", "1/3", "2/3", 0], ["Al", "3g", 0.5, 0, 0.5]], "relaxed_in": "r²SCAN", "starting_structure": "a calculated one from the Alexandria database"}, "values": {"filled_shells": {"Y 4d": {"electrons_per_atom": 1.9, "centre_eV": -2.13, "lower_mark_eV": -5.7, "upper_mark_eV": -0.2}, "Rh 4d": {"electrons_per_atom": 8.5, "centre_eV": -2.72, "lower_mark_eV": -4.4, "upper_mark_eV": -0.9}, "Al 3p": {"electrons_per_atom": 2.2, "centre_eV": -3.51, "lower_mark_eV": -7.2, "upper_mark_eV": -0.5}}, "states_at_the_fermi_level_per_eV_per_atom": 0.57, "mean_states_per_eV_per_atom_in_ranges_from_the_fermi_level": {"−1.5 to 0 eV": 0.62, "−0.3 to 0 eV": 0.63, "0 to 0.3 eV": 0.49, "0 to 1.5 eV": 0.39}, "shares_at_the_fermi_level_percent": {"Al 3p": 40, "Y 4d": 26, "Rh 4d": 25, "the rest": 9}, "states_at_the_fermi_level_per_eV_per_atom_of_its_element": {"Y 4d": 0.88, "Rh 4d": 0.42, "Al 3p": 0.46}}, "ground_state": {"method": "r²SCAN", "program": "our DFT code", "energy_above_hull_meV_per_atom": 57, "magnetic_order": "none"}, "notes_on_the_results": {"notes": ["Within 1.5 eV of the Fermi level the density of states, per eV and atom and averaged over about 0.1 eV, is highest (0.84) at −0.95 eV. It stays above half of that from −1.28 to +0.23 eV. Within 1.5 eV of the Fermi level it is lowest (0.25) at +1.40 eV."]}, "run_times": {"this_property": ["Our DFT code, r²SCAN single point with density of states (6 atoms, 576 k-points, 3,136-point k-mesh for the density of states): 21 s on 4 vCPUs (AMD EPYC)."]}}